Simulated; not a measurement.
{"series": "Responses to fields and strains: HfO2 with 1 Sr on cation sites, 1 anion vacancy and n uncompensated anion vacancies, in a cell of 32 formula units, stress-free", "what_changes": "the number n", "about": "These values are gathered from the members' own records, and the series may have further members that aren't given here. A pair of members is compared in the methods that have both. The methods disagree on it if two put it in opposite orders, each by more than any stated margin, and it's otherwise too close to tell if one is within that margin. Signs are counted likewise. A percentage is null where the mean size is within the margin. Agreement between methods doesn't show that they're right.", "quantities": [{"quantity": "the polar phase's mean static permittivity", "methods_and_checks": ["DFT, for one domain at 0 K, from structures that the learned potential PET-MAD proposed. Each functional has its own relaxations. Against measurements, the static permittivity of stress-free cells in r²SCAN+rVV10 had errors of −31 to +145% (8 values) in HfO2 and its alloys and −11 to +27% (6 values) in ZrO2 and its alloys."], "members": [{"member": "n = 0 (Hf31SrO63)", "r²SCAN+rVV10": 21.0, "r²SCAN": 21.8, "PBEsol": 22.4, "LDA": 21.2, "HSE06": 21.0}, {"member": "n = 1 (Hf31SrO62)", "r²SCAN+rVV10": 21.2, "r²SCAN": 21.9, "PBEsol": 22.6, "LDA": 21.5, "HSE06": 21.1}, {"member": "n = 2 (Hf31SrO61)", "r²SCAN+rVV10": 21.4, "r²SCAN": 22.0, "PBEsol": 22.7, "LDA": 21.7, "HSE06": 21.2}], "agreement": {"margin": 0.2, "all methods": {"on_each_member's_sign": {"agree": 3, "disagree": 0}, "on_each_pair's_order": {"agree": 0, "disagree": 0, "too_close_to_tell": 3}}, "r²SCAN against r²SCAN+rVV10": {"on_each_member's_sign": {"agree": 3, "disagree": 0}, "on_each_pair's_order": {"agree": 0, "disagree": 0, "too_close_to_tell": 3}, "mean_difference": 0.7, "mean_absolute_difference_as_percent_of_the_mean_size": 3.3, "mean_absolute_difference_in_changes_between_members_as_percent_of_their_mean_size": 50.0}, "PBEsol against r²SCAN+rVV10": {"on_each_member's_sign": {"agree": 3, "disagree": 0}, "on_each_pair's_order": {"agree": 1, "disagree": 0, "too_close_to_tell": 2}, "mean_difference": 1.37, "mean_absolute_difference_as_percent_of_the_mean_size": 6.4, "mean_absolute_difference_in_changes_between_members_as_percent_of_their_mean_size": 25.0}, "LDA against r²SCAN+rVV10": {"on_each_member's_sign": {"agree": 3, "disagree": 0}, "on_each_pair's_order": {"agree": 1, "disagree": 0, "too_close_to_tell": 2}, "mean_difference": 0.267, "mean_absolute_difference_as_percent_of_the_mean_size": 1.3, "mean_absolute_difference_in_changes_between_members_as_percent_of_their_mean_size": 25.0}, "HSE06 against r²SCAN+rVV10": {"on_each_member's_sign": {"agree": 3, "disagree": 0}, "on_each_pair's_order": {"agree": 0, "disagree": 0, "too_close_to_tell": 3}, "mean_difference": -0.1, "mean_absolute_difference_as_percent_of_the_mean_size": 0.5, "mean_absolute_difference_in_changes_between_members_as_percent_of_their_mean_size": 50.0}}}, {"quantity": "the polar phase's e33, in C/m²", "methods_and_checks": ["DFT, for one domain at 0 K, from structures that the learned potential PET-MAD proposed. Each functional has its own relaxations. Signs are for an axis along the polarisation, as counted from the fluorite structure. This quantity wasn't checked against measurements in HfO2 or ZrO2."], "members": [{"member": "n = 0 (Hf31SrO63)", "r²SCAN+rVV10": -1.39, "r²SCAN": -1.26, "PBEsol": -1.32, "LDA": -1.46, "HSE06": -1.27}, {"member": "n = 1 (Hf31SrO62)", "r²SCAN+rVV10": -1.46, "r²SCAN": -1.32, "PBEsol": -1.39, "LDA": -1.55, "HSE06": -1.3}, {"member": "n = 2 (Hf31SrO61)", "r²SCAN+rVV10": -1.54, "r²SCAN": -1.39, "PBEsol": -1.47, "LDA": -1.65, "HSE06": -1.36}], "agreement": {"margin": 0.015, "all methods": {"on_each_member's_sign": {"agree": 3, "disagree": 0}, "on_each_pair's_order": {"agree": 3, "disagree": 0}}, "r²SCAN against r²SCAN+rVV10": {"on_each_member's_sign": {"agree": 3, "disagree": 0}, "on_each_pair's_order": {"agree": 3, "disagree": 0}, "mean_difference": 0.14, "mean_absolute_difference_as_percent_of_the_mean_size": 9.6, "mean_absolute_difference_in_changes_between_members_as_percent_of_their_mean_size": 13.3}, "PBEsol against r²SCAN+rVV10": {"on_each_member's_sign": {"agree": 3, "disagree": 0}, "on_each_pair's_order": {"agree": 3, "disagree": 0}, "mean_difference": 0.07, "mean_absolute_difference_as_percent_of_the_mean_size": 4.8, "mean_absolute_difference_in_changes_between_members_as_percent_of_their_mean_size": 0.0}, "LDA against r²SCAN+rVV10": {"on_each_member's_sign": {"agree": 3, "disagree": 0}, "on_each_pair's_order": {"agree": 3, "disagree": 0}, "mean_difference": -0.09, "mean_absolute_difference_as_percent_of_the_mean_size": 6.2, "mean_absolute_difference_in_changes_between_members_as_percent_of_their_mean_size": 26.7}, "HSE06 against r²SCAN+rVV10": {"on_each_member's_sign": {"agree": 3, "disagree": 0}, "on_each_pair's_order": {"agree": 3, "disagree": 0}, "mean_difference": 0.153, "mean_absolute_difference_as_percent_of_the_mean_size": 10.5, "mean_absolute_difference_in_changes_between_members_as_percent_of_their_mean_size": 40.0}}}, {"quantity": "the polar phase's d33 with its plane clamped, in pm/V", "methods_and_checks": ["DFT, for one domain at 0 K, from structures that the learned potential PET-MAD proposed. Each functional has its own relaxations. Signs are for an axis along the polarisation, as counted from the fluorite structure. This quantity wasn't checked against measurements in HfO2 or ZrO2."], "members": [{"member": "n = 0 (Hf31SrO63)", "r²SCAN+rVV10": -3.6, "r²SCAN": -3.25, "PBEsol": -3.55, "LDA": -3.81, "HSE06": -3.22}, {"member": "n = 1 (Hf31SrO62)", "r²SCAN+rVV10": -3.86, "r²SCAN": -3.45, "PBEsol": -3.83, "LDA": -4.15, "HSE06": -3.36}, {"member": "n = 2 (Hf31SrO61)", "r²SCAN+rVV10": -4.15, "r²SCAN": -3.71, "PBEsol": -4.16, "LDA": -4.52, "HSE06": -3.57}], "agreement": {"margin": 0.05, "all methods": {"on_each_member's_sign": {"agree": 3, "disagree": 0}, "on_each_pair's_order": {"agree": 3, "disagree": 0}}, "r²SCAN against r²SCAN+rVV10": {"on_each_member's_sign": {"agree": 3, "disagree": 0}, "on_each_pair's_order": {"agree": 3, "disagree": 0}, "mean_difference": 0.4, "mean_absolute_difference_as_percent_of_the_mean_size": 10.3, "mean_absolute_difference_in_changes_between_members_as_percent_of_their_mean_size": 16.4}, "PBEsol against r²SCAN+rVV10": {"on_each_member's_sign": {"agree": 3, "disagree": 0}, "on_each_pair's_order": {"agree": 3, "disagree": 0}, "mean_difference": 0.0233, "mean_absolute_difference_as_percent_of_the_mean_size": 0.8, "mean_absolute_difference_in_changes_between_members_as_percent_of_their_mean_size": 10.9}, "LDA against r²SCAN+rVV10": {"on_each_member's_sign": {"agree": 3, "disagree": 0}, "on_each_pair's_order": {"agree": 3, "disagree": 0}, "mean_difference": -0.29, "mean_absolute_difference_as_percent_of_the_mean_size": 7.5, "mean_absolute_difference_in_changes_between_members_as_percent_of_their_mean_size": 29.1}, "HSE06 against r²SCAN+rVV10": {"on_each_member's_sign": {"agree": 3, "disagree": 0}, "on_each_pair's_order": {"agree": 3, "disagree": 0}, "mean_difference": 0.487, "mean_absolute_difference_as_percent_of_the_mean_size": 12.6, "mean_absolute_difference_in_changes_between_members_as_percent_of_their_mean_size": 36.4}}}, {"quantity": "the tetragonal phase's mean static permittivity", "methods_and_checks": ["DFT, for one domain at 0 K, from structures that the learned potential PET-MAD proposed. Each functional has its own relaxations. Against measurements, the static permittivity of stress-free cells in r²SCAN+rVV10 had errors of −31 to +145% (8 values) in HfO2 and its alloys and −11 to +27% (6 values) in ZrO2 and its alloys."], "members": [{"member": "n = 0 (Hf31SrO63)", "note": "In every method the tetragonal cell has distorted with the cell's own period, and only 26 to 33% of the Hf and Zr that could have eight bonds keep them. That can halve its permittivity. The tetragonal phase's atoms moved further after its cell was relaxed, which leaves a stress of 0.6 GPa in r²SCAN+rVV10.", "r²SCAN+rVV10": 29.2, "PBEsol": 29.0, "LDA": 29.8}, {"member": "n = 1 (Hf31SrO62)", "note": "In every method the tetragonal cell has distorted with the cell's own period, and only 34% of the Hf and Zr that could have eight bonds keep them. That can halve its permittivity.", "r²SCAN+rVV10": 27.8, "r²SCAN": 29.2, "PBEsol": 29.4, "LDA": 27.5, "HSE06": 28.1}, {"member": "n = 2 (Hf31SrO61)", "note": "In every method the tetragonal cell has distorted with the cell's own period, and only 36 to 41% of the Hf and Zr that could have eight bonds keep them. That can halve its permittivity.", "r²SCAN+rVV10": 28.0, "r²SCAN": 29.9, "PBEsol": 29.2, "LDA": 27.7, "HSE06": 28.8}], "agreement": {"margin": 0.3, "all methods": {"on_each_member's_sign": {"agree": 3, "disagree": 0}, "on_each_pair's_order": {"agree": 0, "disagree": 1, "too_close_to_tell": 2}}, "PBEsol against r²SCAN+rVV10": {"on_each_member's_sign": {"agree": 3, "disagree": 0}, "on_each_pair's_order": {"agree": 0, "disagree": 1, "too_close_to_tell": 2}, "mean_difference": 0.867, "mean_absolute_difference_as_percent_of_the_mean_size": 3.5, "mean_absolute_difference_in_changes_between_members_as_percent_of_their_mean_size": 128.6}, "LDA against r²SCAN+rVV10": {"on_each_member's_sign": {"agree": 3, "disagree": 0}, "on_each_pair's_order": {"agree": 2, "disagree": 0, "too_close_to_tell": 1}, "mean_difference": 0.0, "mean_absolute_difference_as_percent_of_the_mean_size": 1.4, "mean_absolute_difference_in_changes_between_members_as_percent_of_their_mean_size": 64.3}, "r²SCAN against r²SCAN+rVV10": {"on_each_member's_sign": {"agree": 2, "disagree": 0}, "on_each_pair's_order": {"agree": 0, "disagree": 0, "too_close_to_tell": 1}, "mean_difference": 1.65, "mean_absolute_difference_as_percent_of_the_mean_size": 5.9, "mean_absolute_difference_in_changes_between_members_as_percent_of_their_mean_size": null}, "HSE06 against r²SCAN+rVV10": {"on_each_member's_sign": {"agree": 2, "disagree": 0}, "on_each_pair's_order": {"agree": 0, "disagree": 0, "too_close_to_tell": 1}, "mean_difference": 0.55, "mean_absolute_difference_as_percent_of_the_mean_size": 2.0, "mean_absolute_difference_in_changes_between_members_as_percent_of_their_mean_size": null}}}, {"quantity": "the monoclinic phase's mean static permittivity", "methods_and_checks": ["DFT, for one domain at 0 K, from structures that the learned potential PET-MAD proposed. Each functional has its own relaxations. Against measurements, the static permittivity of stress-free cells in r²SCAN+rVV10 had errors of −31 to +145% (8 values) in HfO2 and its alloys and −11 to +27% (6 values) in ZrO2 and its alloys."], "members": [{"member": "n = 0 (Hf31SrO63)", "r²SCAN+rVV10": 17.4, "r²SCAN": 17.8, "PBEsol": 18.4, "LDA": 17.5, "HSE06": 17.1}, {"member": "n = 1 (Hf31SrO62)", "r²SCAN+rVV10": 17.5, "r²SCAN": 17.9, "PBEsol": 18.5, "LDA": 17.7, "HSE06": 17.2}, {"member": "n = 2 (Hf31SrO61)", "r²SCAN+rVV10": 17.7, "r²SCAN": 18.0, "PBEsol": 18.9, "LDA": 18.4, "HSE06": 17.3}], "agreement": {"margin": 0.2, "all methods": {"on_each_member's_sign": {"agree": 3, "disagree": 0}, "on_each_pair's_order": {"agree": 0, "disagree": 0, "too_close_to_tell": 3}}, "r²SCAN against r²SCAN+rVV10": {"on_each_member's_sign": {"agree": 3, "disagree": 0}, "on_each_pair's_order": {"agree": 0, "disagree": 0, "too_close_to_tell": 3}, "mean_difference": 0.367, "mean_absolute_difference_as_percent_of_the_mean_size": 2.1, "mean_absolute_difference_in_changes_between_members_as_percent_of_their_mean_size": 33.3}, "PBEsol against r²SCAN+rVV10": {"on_each_member's_sign": {"agree": 3, "disagree": 0}, "on_each_pair's_order": {"agree": 1, "disagree": 0, "too_close_to_tell": 2}, "mean_difference": 1.07, "mean_absolute_difference_as_percent_of_the_mean_size": 6.1, "mean_absolute_difference_in_changes_between_members_as_percent_of_their_mean_size": 66.7}, "LDA against r²SCAN+rVV10": {"on_each_member's_sign": {"agree": 3, "disagree": 0}, "on_each_pair's_order": {"agree": 1, "disagree": 0, "too_close_to_tell": 2}, "mean_difference": 0.333, "mean_absolute_difference_as_percent_of_the_mean_size": 1.9, "mean_absolute_difference_in_changes_between_members_as_percent_of_their_mean_size": 200.0}, "HSE06 against r²SCAN+rVV10": {"on_each_member's_sign": {"agree": 3, "disagree": 0}, "on_each_pair's_order": {"agree": 0, "disagree": 0, "too_close_to_tell": 3}, "mean_difference": -0.333, "mean_absolute_difference_as_percent_of_the_mean_size": 1.9, "mean_absolute_difference_in_changes_between_members_as_percent_of_their_mean_size": 33.3}}}]}